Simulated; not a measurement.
{"material": "VPt on Si(111)", "family": "metallic compounds on silicon and germanium", "design": {"semiconductor": "Si", "face": "(111)", "contact": "VPt"}, "name": "VPt on Si(111)", "semiconductor": "Si", "semiconductor_face": "(111)", "contact": "VPt", "contact_structure": "relaxed from COD 1538690", "contact_space_group": "P4/mmm", "spin": "none, so any magnetic order is left out", "terminating_element": null, "segregated_element": null, "method": "Periodic cells of alternating semiconductor and contact, each with two interfaces and its own orientation of the contact, which takes the strain. The learned potential PET-MAD chose each cell's endings and arrangement. Our DFT code then relaxed all but the semiconductor's middle in r²SCAN (PAW, 480 eV). A barrier joins r²SCAN's Fermi level to the bulk's HSE06 band edges through the electrostatic potential in that middle, with spin–orbit coupling in the valence edge. It and the interface energy are means of the cell's two interfaces. The interface energy is against the bulk semiconductor and the strained contact, whose strain energy is the learned potential's, at the chemical potentials given, and against the pure element for any added atoms. A relaxation has settled once its forces are under 0.12 eV/Å and the next step promises under 0.03 eV, or once they are under 0.35 eV/Å and two steps have gained under 0.03 eV.", "check_against_measurements": {"summary": "This method failed its comparison with measurements on such contacts. Against published barriers of 12 compound contacts on Si and Ge, half of them sputtered nitrides and most with one reading, it was 0.30 eV off (root mean square). The difference between two contacts was 0.36 eV off, which is worse than the 0.26 eV of predicting none, and had the right sign in only 7 of 18 pairs that differ by 0.2 eV or more. Three of the nitrides, including the worst miss, had an amorphous layer at the interface, which the calculation lacks, but it fails without them too. SiGe and interface energies are unchecked. So these values are this method's, and aren't known to be a real contact's.", "properties": {}}, "notes": ["every interface is clean and at 0 K; the search lets the outer 3 to 4 Å of each crystal mix, which for a reactive metal can take up most or all of the contact, as that may be only 11 Å thick", "the search is short and can miss the lowest arrangement, and the barriers have no image lowering or band bending", "the k-mesh is shifted to leave out the zone's centre, so states at a band's very edge aren't sampled; a negative barrier means that the Fermi level lies in the band, and its size is rough", "VASP supplied the band edges' small steps from the k-mesh to the true extrema, and the spin–orbit shift"], "electron_barrier_eV": 0.51, "hole_barrier_eV": 0.61, "hse06_band_gap_eV": 1.12, "interface_energy_J_per_m2": 0.33, "values_are": "means over the cells", "cells_without_a_result": 0, "barrier_standard_error_eV": 0.12, "barrier_standard_error_is": "from the difference between a cell's two interfaces", "chemical_potentials_against_the_elements_eV": {"Si": 0.0, "V": -0.62, "Pt": -0.62}, "cells": [{"contact_face": "(100)", "contact_strains_percent": [-0.7, -1.0], "area_angstrom2": 102.5, "formula": "Pt63Si113V50", "electron_barrier_eV": 0.57, "hole_barrier_eV": 0.55, "interface_energy_J_per_m2": 0.48, "rough_electron_barriers_at_the_semiconductors_upper_and_lower_faces_from_the_field_in_its_middle_eV": [0.8, 0.34], "depth_of_the_deepest_atom_whose_bonding_differs_from_the_bulks_angstrom": 4.0, "k_mesh": [4, 2, 1], "largest_force_eV_per_angstrom": 0.056, "relaxation_settled": true, "thickest_mixed_layer_angstrom": 1.2, "contact_atoms": 113, "contact_atoms_over_3.6_angstrom_from_the_semiconductors": 72, "structure_from_the_learned_potential": {"lattice_angstrom": [[7.693, 0.0, 0.0], [0.0, 13.324, 0.0], [1.298, 6.663, 37.464]], "species": ["Pt", "Pt", "Pt", "Pt", "Pt", "Pt", "Pt", "Pt", "Pt", "Pt", "V", "V", "V", "V", "V", "V", "V", "V", "V", "V", "Pt", "Pt", "Pt", "Pt", "Pt", "Pt", "Pt", "Pt", "Pt", "Pt", "Si", "Si", "Si", "Si", "Si", "Si", "Si", "Si", "Pt", "Pt", "Si", "Si", "Si", "Si", "Si", "Si", "Si", "Si", "Si", "Si", "Si", "Si", "Si", "Si", "Si", "Si", "Si", "Si", "Si", "Si", "Si", "Si", "Si", "Si", "Si", "Si", "Si", "Si", "Si", "Si", "Si", "Si", "Si", "Si", "Si", "Si", "Si", "Si", "Si", "Si", "Si", "Si", "Si", "Si", "Si", "Si", "Si", "Si", "Si", "Si", "Si", "Si", "Si", "Si", "Si", "Si", "Si", "Si", "Si", "Si", "Si", "Si", "Si", "Si", "Si", "Si", "Si", "Si", "Si", "Si", "Si", "Si", "Si", "Si", "Si", "Si", "Si", "Si", "Si", "Si", "Si", "Si", "Si", "Si", "Si", "Si", "Si", "Si", "Si", "Si", "Si", "Si", "Si", "Si", "Si", "Si", "Si", "Si", "Si", "Si", "Pt", "Si", "Si", "Si", "Si", "Si", "Pt", "Pt", "Pt", "Pt", "Pt", "Pt", "Pt", "Pt", "Pt", "Pt", "V", "V", "V", "V", "V", "V", "V", "V", "V", "V", "Pt", "Pt", "Pt", "Pt", "Pt", "Pt", "Pt", "Pt", "Pt", "Pt", "V", "V", "V", "V", "V", "V", "V", "V", "V", "V", "Pt", "Pt", "Pt", "Pt", "Pt", "Pt", "Pt", "Pt", "Pt", "Pt", "V", "V", "V", "V", "V", "V", "V", "V", "V", "V", "Pt", "Pt", "Pt", "Pt", "Pt", "Pt", "Pt", "Pt", "Pt", "Pt", "V", "V", "V", "V", "V", "V", "V", "V", "V", "V"], "cartesian_positions_angstrom": [[2.522, 10.276, -14.575], [6.37, 10.276, -14.575], [6.409, 12.938, -14.534], [2.563, 12.938, -14.534], [6.371, 7.603, -14.546], [2.522, 7.603, -14.545], [6.407, 4.938, -14.502], [2.56, 4.938, -14.502], [2.547, 2.279, -14.465], [6.394, 2.279, -14.465], [0.593, 8.958, -13.348], [4.44, 8.958, -13.347], [0.652, 0.856, -13.278], [4.498, 0.856, -13.277], [0.649, 3.655, -13.256], [4.495, 3.655, -13.254], [4.442, 6.291, -13.26], [0.596, 6.291, -13.26], [0.594, 11.587, -13.224], [4.44, 11.587, -13.224], [2.538, 10.302, -11.88], [6.384, 10.302, -11.88], [6.283, 12.958, -11.782], [2.436, 12.958, -11.782], [2.499, 7.627, -11.738], [6.346, 7.627, -11.738], [6.198, 4.969, -11.676], [2.351, 4.968, -11.676], [6.979, 2.303, -11.533], [3.133, 2.302, -11.531], [0.603, 8.969, -10.868], [4.45, 8.968, -10.869], [0.497, 6.321, -10.63], [4.343, 6.32, -10.63], [4.363, 0.359, -10.604], [0.517, 0.36, -10.604], [1.179, 3.264, -10.502], [5.026, 3.264, -10.502], [0.634, 11.147, -9.936], [4.48, 11.146, -9.936], [0.106, 6.58, -8.291], [3.965, 13.323, -8.282], [0.119, 13.323, -8.282], [3.952, 6.58, -8.291], [5.666, 9.997, -8.213], [1.819, 9.997, -8.214], [5.583, 3.283, -8.207], [1.736, 3.283, -8.207], [5.847, 7.733, -7.52], [2.001, 7.733, -7.52], [7.587, 11.089, -7.467], [3.741, 11.09, -7.467], [5.848, 1.076, -7.451], [2.001, 1.076, -7.451], [7.542, 4.406, -7.44], [3.696, 4.406, -7.44], [5.77, 7.773, -5.104], [1.923, 7.773, -5.104], [0.0, 11.104, -5.104], [5.77, 1.11, -5.104], [3.846, 11.104, -5.104], [1.923, 1.11, -5.104], [0.0, 4.442, -5.104], [3.846, 4.442, -5.104], [0.0, 8.883, -4.318], [3.846, 8.883, -4.318], [1.923, 12.214, -4.318], [0.0, 2.221, -4.318], [5.77, 12.214, -4.318], [3.846, 2.221, -4.318], [1.923, 5.552, -4.318], [5.77, 5.552, -4.318], [0.0, 8.883, -1.963], [3.846, 8.883, -1.963], [1.923, 12.214, -1.963], [0.0, 2.221, -1.963], [5.77, 12.214, -1.963], [3.846, 2.221, -1.963], [1.923, 5.552, -1.963], [5.77, 5.552, -1.963], [1.923, 9.993, -1.178], [5.77, 9.993, -1.178], [3.846, 13.324, -1.178], [1.923, 3.331, -1.178], [0.0, 0.0, -1.178], [5.77, 3.331, -1.178], [3.846, 6.662, -1.178], [0.0, 6.662, -1.178], [1.923, 9.993, 1.178], [5.77, 9.993, 1.178], [3.846, 13.324, 1.178], [1.923, 3.331, 1.178], [7.693, 13.324, 1.178], [5.77, 3.331, 1.178], [3.846, 6.662, 1.178], [7.693, 6.662, 1.178], [3.846, 11.104, 1.963], [0.0, 11.104, 1.963], [5.77, 1.11, 1.963], [3.846, 4.442, 1.963], [1.923, 1.11, 1.963], [0.0, 4.442, 1.963], [5.77, 7.773, 1.963], [1.923, 7.773, 1.963], [3.846, 11.104, 4.318], [7.693, 11.104, 4.318], [5.77, 1.11, 4.318], [3.846, 4.442, 4.318], [1.923, 1.11, 4.318], [7.693, 4.442, 4.318], [5.77, 7.773, 4.318], [1.923, 7.773, 4.318], [5.77, 12.214, 5.104], [1.923, 12.214, 5.104], [0.0, 2.221, 5.104], [5.77, 5.552, 5.104], [3.846, 2.221, 5.104], [1.923, 5.552, 5.104], [0.0, 8.883, 5.104], [3.846, 8.883, 5.104], [1.919, 12.162, 7.394], [5.766, 12.168, 7.463], [3.824, 2.228, 7.453], [0.016, 2.227, 7.453], [3.841, 8.948, 7.473], [-0.003, 8.944, 7.474], [5.764, 5.471, 7.484], [1.92, 5.484, 7.579], [3.831, 13.302, 8.094], [0.007, 13.302, 8.094], [7.663, 6.702, 8.151], [3.867, 6.707, 8.15], [5.767, 3.192, 8.388], [1.917, 10.018, 8.398], [5.766, 10.012, 8.4], [1.919, 3.208, 8.461], [6.972, 7.339, 10.27], [4.557, 7.337, 10.271], [3.117, 13.262, 10.281], [0.721, 13.261, 10.28], [1.917, 2.189, 10.645], [5.765, 2.536, 10.78], [1.916, 10.237, 10.855], [5.763, 10.171, 10.858], [1.916, 4.58, 11.184], [5.764, 5.276, 11.21], [0.036, 11.605, 11.906], [3.797, 11.604, 11.907], [7.671, 8.924, 11.94], [3.855, 8.924, 11.94], [3.993, 3.608, 12.091], [7.534, 3.609, 12.092], [7.332, 0.975, 12.062], [4.196, 0.973, 12.063], [0.194, 6.234, 12.139], [3.642, 6.234, 12.14], [1.917, 13.007, 13.361], [1.917, 2.25, 13.387], [5.763, 7.57, 13.44], [1.917, 10.278, 13.459], [5.764, 10.254, 13.456], [1.917, 7.684, 13.566], [5.763, 12.844, 13.546], [5.763, 5.006, 13.639], [1.917, 4.854, 13.714], [5.763, 2.347, 13.728], [0.021, 11.606, 14.738], [3.814, 11.605, 14.738], [3.856, 8.947, 14.755], [7.671, 8.947, 14.755], [0.021, 0.942, 14.788], [3.813, 0.942, 14.789], [0.01, 3.607, 14.855], [3.825, 3.608, 14.855], [3.824, 6.285, 14.854], [0.01, 6.285, 14.854], [5.763, 12.925, 16.157], [1.917, 12.925, 16.128], [5.763, 2.262, 16.231], [1.916, 2.261, 16.178], [5.764, 4.947, 16.218], [1.917, 4.954, 16.241], [5.764, 7.62, 16.149], [1.917, 7.636, 16.184], [5.764, 10.288, 16.124], [1.917, 10.269, 16.137], [0.0, 11.602, 17.496], [3.836, 11.602, 17.496], [0.006, 0.938, 17.514], [3.826, 0.938, 17.514], [-0.001, 3.61, 17.545], [3.834, 3.61, 17.545], [-0.009, 6.286, 17.545], [3.845, 6.286, 17.545], [-0.012, 8.948, 17.508], [3.849, 8.948, 17.508], [5.762, 12.927, 18.844], [1.916, 12.922, 18.863], [5.761, 2.265, 18.854], [1.914, 2.268, 18.864], [5.762, 4.946, 18.881], [1.916, 4.952, 18.889], [5.766, 7.622, 18.876], [1.92, 7.622, 18.873], [5.766, 10.278, 18.867], [1.919, 10.272, 18.871], [-0.009, 11.602, 20.216], [3.843, 11.602, 20.216], [-0.014, 0.938, 20.206], [3.84, 0.938, 20.206], [-0.012, 3.609, 20.21], [3.839, 3.609, 20.21], [-0.006, 6.282, 20.224], [3.841, 6.282, 20.224], [0.0, 8.944, 20.227], [3.848, 8.944, 20.227], [5.761, 12.929, 21.566], [1.915, 12.929, 21.561], [5.753, 2.276, 21.541], [1.907, 2.275, 21.532], [5.761, 4.946, 21.54], [1.914, 4.946, 21.541], [5.771, 7.612, 21.57], [1.924, 7.612, 21.569], [5.77, 10.268, 21.58], [1.924, 10.269, 21.577]]}, "structure_relaxed_in_r2scan": {"lattice_angstrom": [[7.693, 0.0, 0.0], [0.0, 13.324, 0.0], [1.484, 6.704, 37.486]], "species": ["Pt", "Pt", "Pt", "Pt", "Pt", "Pt", "Pt", "Pt", "Pt", "Pt", "V", "V", "V", "V", "V", "V", "V", "V", "V", "V", "Pt", "Pt", "Pt", "Pt", "Pt", "Pt", "Pt", "Pt", "Pt", "Pt", "Si", "Si", "Si", "Si", "Si", "Si", "Si", "Si", "Pt", "Pt", "Si", "Si", "Si", "Si", "Si", "Si", "Si", "Si", "Si", "Si", "Si", "Si", "Si", "Si", "Si", "Si", "Si", "Si", "Si", "Si", "Si", "Si", "Si", "Si", "Si", "Si", "Si", "Si", "Si", "Si", "Si", "Si", "Si", "Si", "Si", "Si", "Si", "Si", "Si", "Si", "Si", "Si", "Si", "Si", "Si", "Si", "Si", "Si", "Si", "Si", "Si", "Si", "Si", "Si", "Si", "Si", "Si", "Si", "Si", "Si", "Si", "Si", "Si", "Si", "Si", "Si", "Si", "Si", "Si", "Si", "Si", "Si", "Si", "Si", "Si", "Si", "Si", "Si", "Si", "Si", "Si", "Si", "Si", "Si", "Si", "Si", "Si", "Si", "Si", "Si", "Si", "Si", "Si", "Si", "Si", "Si", "Si", "Si", "Si", "Si", "Pt", "Si", "Si", "Si", "Si", "Si", "Pt", "Pt", "Pt", "Pt", "Pt", "Pt", "Pt", "Pt", "Pt", "Pt", "V", "V", "V", "V", "V", "V", "V", "V", "V", "V", "Pt", "Pt", "Pt", "Pt", "Pt", "Pt", "Pt", "Pt", "Pt", "Pt", "V", "V", "V", "V", "V", "V", "V", "V", "V", "V", "Pt", "Pt", "Pt", "Pt", "Pt", "Pt", "Pt", "Pt", "Pt", "Pt", "V", "V", "V", "V", "V", "V", "V", "V", "V", "V", "Pt", "Pt", "Pt", "Pt", "Pt", "Pt", "Pt", "Pt", "Pt", "Pt", "V", "V", "V", "V", "V", "V", "V", "V", "V", "V"], "cartesian_positions_angstrom": [[2.329, 10.25, -14.555], [6.179, 10.25, -14.554], [6.219, 12.913, -14.572], [2.374, 12.913, -14.571], [6.194, 7.574, -14.575], [2.344, 7.574, -14.575], [6.226, 4.911, -14.557], [2.382, 4.911, -14.557], [2.362, 2.253, -14.516], [6.206, 2.252, -14.513], [0.405, 8.943, -13.392], [4.251, 8.942, -13.394], [0.467, 0.881, -13.306], [4.31, 0.882, -13.3], [0.461, 3.61, -13.289], [4.307, 3.604, -13.284], [4.283, 6.224, -13.32], [0.438, 6.223, -13.318], [0.399, 11.623, -13.196], [4.245, 11.616, -13.209], [2.273, 10.285, -11.836], [6.113, 10.286, -11.835], [6.093, 12.965, -11.861], [2.248, 12.966, -11.858], [2.355, 7.556, -11.798], [6.2, 7.556, -11.798], [6.098, 4.916, -11.743], [2.251, 4.914, -11.741], [6.923, 2.263, -11.453], [3.083, 2.262, -11.436], [0.424, 8.736, -10.972], [4.27, 8.735, -10.97], [0.369, 6.222, -10.646], [4.215, 6.217, -10.647], [4.174, 0.166, -10.617], [0.325, 0.173, -10.622], [1.116, 3.256, -10.51], [4.97, 3.26, -10.502], [0.208, 10.641, -9.751], [4.054, 10.641, -9.749], [0.134, 6.654, -8.304], [3.934, 13.448, -8.264], [0.086, 13.448, -8.267], [3.98, 6.654, -8.305], [5.934, 10.085, -8.333], [2.088, 10.086, -8.332], [5.6, 3.367, -8.222], [1.753, 3.364, -8.228], [5.894, 7.823, -7.532], [2.047, 7.824, -7.532], [7.826, 11.263, -7.415], [3.98, 11.263, -7.414], [5.834, 1.177, -7.446], [1.986, 1.176, -7.446], [7.562, 4.485, -7.444], [3.713, 4.485, -7.444], [5.77, 7.773, -5.104], [1.923, 7.773, -5.104], [0.0, 11.104, -5.104], [5.77, 1.11, -5.104], [3.846, 11.104, -5.104], [1.923, 1.11, -5.104], [0.0, 4.442, -5.104], [3.846, 4.442, -5.104], [0.0, 8.883, -4.318], [3.846, 8.883, -4.318], [1.923, 12.214, -4.318], [0.0, 2.221, -4.318], [5.77, 12.214, -4.318], [3.846, 2.221, -4.318], [1.923, 5.552, -4.318], [5.77, 5.552, -4.318], [0.0, 8.883, -1.963], [3.846, 8.883, -1.963], [1.923, 12.214, -1.963], [0.0, 2.221, -1.963], [5.77, 12.214, -1.963], [3.846, 2.221, -1.963], [1.923, 5.552, -1.963], [5.77, 5.552, -1.963], [1.923, 9.993, -1.178], [5.77, 9.993, -1.178], [3.846, 13.324, -1.178], [1.923, 3.331, -1.178], [0.0, 0.0, -1.178], [5.77, 3.331, -1.178], [3.846, 6.662, -1.178], [0.0, 6.662, -1.178], [1.923, 9.993, 1.178], [5.77, 9.993, 1.178], [3.846, 13.324, 1.178], [1.923, 3.331, 1.178], [7.693, 13.324, 1.178], [5.77, 3.331, 1.178], [3.846, 6.662, 1.178], [7.693, 6.662, 1.178], [3.846, 11.104, 1.963], [0.0, 11.104, 1.963], [5.77, 1.11, 1.963], [3.846, 4.442, 1.963], [1.923, 1.11, 1.963], [0.0, 4.442, 1.963], [5.77, 7.773, 1.963], [1.923, 7.773, 1.963], [3.846, 11.104, 4.318], [7.693, 11.104, 4.318], [5.77, 1.11, 4.318], [3.846, 4.442, 4.318], [1.923, 1.11, 4.318], [7.693, 4.442, 4.318], [5.77, 7.773, 4.318], [1.923, 7.773, 4.318], [5.77, 12.214, 5.104], [1.923, 12.214, 5.104], [0.0, 2.221, 5.104], [5.77, 5.552, 5.104], [3.846, 2.221, 5.104], [1.923, 5.552, 5.104], [0.0, 8.883, 5.104], [3.846, 8.883, 5.104], [1.921, 12.136, 7.393], [5.767, 12.162, 7.46], [3.825, 2.215, 7.443], [0.018, 2.216, 7.444], [3.851, 8.935, 7.474], [-0.009, 8.935, 7.474], [5.768, 5.45, 7.502], [1.921, 5.492, 7.568], [3.828, 13.293, 8.083], [0.014, 13.293, 8.082], [7.658, 6.693, 8.154], [3.877, 6.693, 8.153], [5.768, 3.145, 8.391], [1.921, 9.993, 8.395], [5.767, 10.009, 8.416], [1.922, 3.229, 8.393], [6.973, 7.376, 10.264], [4.558, 7.375, 10.264], [3.122, 13.235, 10.268], [0.715, 13.235, 10.268], [1.918, 2.264, 10.582], [5.766, 2.328, 10.729], [1.919, 10.197, 10.842], [5.765, 10.275, 10.862], [1.919, 4.494, 11.327], [5.764, 5.448, 11.323], [0.033, 11.621, 11.926], [3.803, 11.621, 11.926], [7.668, 8.929, 11.949], [3.863, 8.928, 11.949], [4.188, 3.659, 12.007], [7.342, 3.659, 12.009], [7.442, 0.999, 12.088], [4.087, 0.999, 12.088], [0.309, 6.26, 12.116], [3.524, 6.26, 12.115], [1.918, 13.009, 13.44], [1.917, 2.305, 13.365], [5.763, 7.552, 13.458], [1.918, 10.316, 13.45], [5.764, 10.276, 13.472], [1.917, 7.722, 13.567], [5.764, 12.889, 13.489], [5.764, 5.036, 13.716], [1.917, 4.824, 13.755], [5.763, 2.304, 13.712], [0.006, 11.62, 14.748], [3.829, 11.62, 14.749], [3.852, 8.96, 14.762], [7.676, 8.96, 14.762], [0.013, 0.966, 14.813], [3.821, 0.966, 14.814], [-0.006, 3.624, 14.877], [3.84, 3.624, 14.877], [3.811, 6.299, 14.862], [0.023, 6.299, 14.862], [5.764, 12.952, 16.121], [1.917, 12.94, 16.101], [5.763, 2.282, 16.22], [1.916, 2.292, 16.17], [5.763, 4.948, 16.225], [1.916, 4.954, 16.256], [5.764, 7.628, 16.089], [1.918, 7.657, 16.17], [5.764, 10.318, 16.096], [1.917, 10.282, 16.099], [-0.003, 11.619, 17.488], [3.837, 11.619, 17.489], [0.0, 0.956, 17.521], [3.833, 0.956, 17.521], [-0.004, 3.625, 17.571], [3.835, 3.625, 17.571], [-0.008, 6.299, 17.555], [3.841, 6.299, 17.555], [-0.014, 8.96, 17.498], [3.853, 8.96, 17.497], [5.764, 12.944, 18.833], [1.917, 12.941, 18.84], [5.762, 2.281, 18.869], [1.916, 2.285, 18.859], [5.762, 4.963, 18.899], [1.916, 4.968, 18.917], [5.765, 7.633, 18.875], [1.919, 7.634, 18.874], [5.765, 10.29, 18.857], [1.919, 10.287, 18.856], [-0.007, 11.615, 20.194], [3.841, 11.615, 20.195], [-0.008, 0.954, 20.204], [3.838, 0.954, 20.204], [-0.01, 3.625, 20.239], [3.838, 3.626, 20.239], [-0.01, 6.295, 20.228], [3.843, 6.295, 20.228], [-0.002, 8.957, 20.209], [3.843, 8.957, 20.208], [5.766, 12.946, 21.582], [1.919, 12.942, 21.582], [5.752, 2.294, 21.577], [1.906, 2.293, 21.571], [5.762, 4.964, 21.582], [1.915, 4.963, 21.57], [5.767, 7.63, 21.585], [1.921, 7.628, 21.591], [5.771, 10.284, 21.586], [1.924, 10.281, 21.588]]}}, {"contact_face": "(001)", "contact_strains_percent": [5.3, 1.3], "area_angstrom2": 76.9, "formula": "Pt44Si84V30", "electron_barrier_eV": 0.45, "hole_barrier_eV": 0.67, "interface_energy_J_per_m2": 0.18, "depth_of_the_deepest_atom_whose_bonding_differs_from_the_bulks_angstrom": 3.9, "k_mesh": [4, 4, 1], "largest_force_eV_per_angstrom": 0.113, "relaxation_settled": true, "thickest_mixed_layer_angstrom": 1.1, "contact_atoms": 74, "contact_atoms_over_3.6_angstrom_from_the_semiconductors": 40, "structure_from_the_learned_potential": {"lattice_angstrom": [[-7.693, 0.0, 0.0], [1.923, -9.993, 0.0], [2.453, -0.681, 35.811]], "species": ["V", "V", "V", "V", "V", "V", "V", "V", "V", "V", "Pt", "Pt", "Pt", "Pt", "Pt", "Pt", "Pt", "Pt", "Pt", "Pt", "Si", "Si", "Si", "Si", "Si", "Si", "Pt", "Pt", "Si", "Si", "Si", "Si", "Si", "Si", "Si", "Si", "Si", "Si", "Si", "Si", "Si", "Si", "Si", "Si", "Si", "Si", "Si", "Si", "Si", "Si", "Si", "Si", "Si", "Si", "Si", "Si", "Si", "Si", "Si", "Si", "Si", "Si", "Si", "Si", "Si", "Si", "Si", "Si", "Si", "Si", "Si", "Si", "Si", "Si", "Si", "Si", "Si", "Si", "Si", "Si", "Si", "Si", "Si", "Si", "Si", "Si", "Si", "Si", "Si", "Si", "Si", "Si", "Si", "Si", "Si", "Si", "Si", "Si", "Si", "Si", "Pt", "Pt", "Si", "Si", "Si", "Si", "Si", "Si", "Pt", "Pt", "Pt", "Pt", "Pt", "Pt", "Pt", "Pt", "Pt", "Pt", "V", "V", "V", "V", "V", "V", "V", "V", "V", "V", "Pt", "Pt", "Pt", "Pt", "Pt", "Pt", "Pt", "Pt", "Pt", "Pt", "V", "V", "V", "V", "V", "V", "V", "V", "V", "V", "Pt", "Pt", "Pt", "Pt", "Pt", "Pt", "Pt", "Pt", "Pt", "Pt"], "cartesian_positions_angstrom": [[-0.101, -3.323, -14.22], [-4.33, -3.328, -14.194], [-2.186, -5.584, -14.106], [-2.223, -1.09, -14.102], [-5.984, -1.266, -14.09], [1.683, -9.239, -14.091], [-0.233, -7.398, -14.098], [-6.032, -5.351, -14.087], [-2.179, -9.291, -14.07], [-4.099, -7.411, -14.069], [-2.184, -3.33, -12.724], [-0.293, -1.321, -12.334], [-6.052, -3.306, -12.226], [-0.259, -5.331, -12.257], [-4.103, -5.291, -12.241], [-4.065, -1.408, -12.161], [-4.069, -9.319, -11.996], [-6.006, -7.331, -12.037], [-0.25, -9.313, -11.99], [-2.166, -7.322, -12.022], [-0.525, -3.364, -10.916], [1.693, -9.564, -10.605], [-4.279, -3.321, -10.588], [-4.081, -7.055, -10.609], [-0.221, -7.067, -10.602], [-2.14, -9.642, -10.574], [-2.317, -4.618, -10.098], [-6.89, -1.809, -9.798], [-5.56, -3.329, -8.421], [-7.701, 0.05, -8.26], [-3.917, -6.707, -8.278], [-0.03, -6.722, -8.269], [-1.965, -9.94, -8.24], [-1.96, -3.386, -8.143], [0.019, -2.284, -7.542], [-1.965, -5.63, -7.488], [-5.804, -5.531, -7.525], [-0.028, -8.902, -7.435], [-3.816, -2.169, -7.424], [-3.877, -8.878, -7.416], [0.0, -2.221, -5.104], [0.0, -8.883, -5.104], [-3.846, -2.221, -5.104], [-3.846, -8.883, -5.104], [-5.77, -5.552, -5.104], [-1.923, -5.552, -5.104], [-5.77, -1.11, -4.318], [-5.77, -7.773, -4.318], [-1.923, -1.11, -4.318], [-1.923, -7.773, -4.318], [-3.846, -4.442, -4.318], [0.0, -4.442, -4.318], [-5.77, -1.11, -1.963], [-5.77, -7.773, -1.963], [-1.923, -1.11, -1.963], [-1.923, -7.773, -1.963], [-3.846, -4.442, -1.963], [0.0, -4.442, -1.963], [-3.846, 0.0, -1.178], [-3.846, -6.662, -1.178], [0.0, 0.0, -1.178], [0.0, -6.662, -1.178], [-1.923, -3.331, -1.178], [-5.77, -3.331, -1.178], [-3.846, 0.0, 1.178], [-3.846, -6.662, 1.178], [0.0, 0.0, 1.178], [0.0, -6.662, 1.178], [-1.923, -3.331, 1.178], [-5.77, -3.331, 1.178], [0.0, -8.883, 1.963], [-1.923, -5.552, 1.963], [-3.846, -8.883, 1.963], [-5.77, -5.552, 1.963], [0.0, -2.221, 1.963], [-3.846, -2.221, 1.963], [0.0, -8.883, 4.318], [-1.923, -5.552, 4.318], [-3.846, -8.883, 4.318], [-5.77, -5.552, 4.318], [0.0, -2.221, 4.318], [-3.846, -2.221, 4.318], [-5.77, -7.773, 5.104], [0.0, -4.442, 5.104], [-1.923, -7.773, 5.104], [-3.846, -4.442, 5.104], [-5.77, -1.11, 5.104], [-1.923, -1.11, 5.104], [-1.968, -1.158, 7.418], [0.033, -4.437, 7.418], [-3.819, -4.423, 7.436], [-5.738, -7.784, 7.52], [-1.883, -7.698, 7.483], [-5.792, -1.049, 7.555], [-1.892, -9.931, 8.167], [-1.882, -3.381, 8.24], [-3.814, -6.605, 8.269], [0.064, -6.613, 8.272], [-5.762, -3.37, 8.271], [1.724, -9.998, 8.377], [-6.653, -1.524, 9.833], [-1.497, -8.782, 10.16], [-1.698, -3.682, 10.574], [0.234, -6.302, 10.606], [-3.621, -6.277, 10.602], [0.487, -10.043, 10.583], [-5.534, -3.757, 10.61], [-3.31, -10.005, 10.934], [-1.675, -6.017, 12.022], [-5.531, -6.006, 12.026], [-3.59, -4.029, 11.99], [0.227, -4.02, 11.998], [-1.694, -1.936, 12.178], [-3.577, -8.014, 12.252], [0.263, -8.048, 12.254], [-5.467, -2.025, 12.341], [-5.478, -10.028, 12.248], [-1.658, -10.012, 12.78], [0.263, -5.929, 14.07], [-1.659, -4.059, 14.072], [-3.612, -5.944, 14.096], [-5.499, -7.977, 14.094], [-5.526, -4.111, 14.094], [-3.539, -2.277, 14.111], [0.22, -2.088, 14.099], [-1.653, -7.737, 14.11], [0.506, -10.009, 14.208], [-3.756, -10.012, 14.238], [-5.505, -6.01, 16.024], [-5.495, -2.033, 16.003], [0.27, -4.018, 16.015], [-1.654, -5.995, 16.035], [-3.569, -7.994, 16.004], [-5.494, -10.015, 16.129], [-1.655, -2.032, 16.018], [-3.581, -4.029, 16.051], [0.268, -7.992, 15.997], [-1.643, -10.009, 15.874], [0.259, -5.994, 17.934], [0.278, -2.064, 17.932], [-1.604, -4.014, 17.927], [-3.576, -6.03, 17.914], [-5.504, -7.988, 17.905], [0.205, -10.008, 17.889], [-3.589, -1.964, 17.884], [-5.56, -4.008, 17.92], [-1.649, -8.031, 17.882], [-3.511, -10.011, 17.896], [-5.505, -6.023, 19.814], [-5.504, -1.994, 19.812], [0.263, -4.013, 19.921], [-1.65, -6.026, 19.824], [-3.571, -8.009, 19.796], [-5.495, -9.993, 19.768], [-1.651, -1.996, 19.8], [-3.581, -4.005, 19.704], [0.271, -8.025, 19.784], [-1.652, -10.003, 19.806]]}, "structure_relaxed_in_r2scan": {"lattice_angstrom": [[-7.693, 0.0, 0.0], [1.923, -9.993, 0.0], [2.443, -0.742, 35.901]], "species": ["V", "V", "V", "V", "V", "V", "V", "V", "V", "V", "Pt", "Pt", "Pt", "Pt", "Pt", "Pt", "Pt", "Pt", "Pt", "Pt", "Si", "Si", "Si", "Si", "Si", "Si", "Pt", "Pt", "Si", "Si", "Si", "Si", "Si", "Si", "Si", "Si", "Si", "Si", "Si", "Si", "Si", "Si", "Si", "Si", "Si", "Si", "Si", "Si", "Si", "Si", "Si", "Si", "Si", "Si", "Si", "Si", "Si", "Si", "Si", "Si", "Si", "Si", "Si", "Si", "Si", "Si", "Si", "Si", "Si", "Si", "Si", "Si", "Si", "Si", "Si", "Si", "Si", "Si", "Si", "Si", "Si", "Si", "Si", "Si", "Si", "Si", "Si", "Si", "Si", "Si", "Si", "Si", "Si", "Si", "Si", "Si", "Si", "Si", "Si", "Si", "Pt", "Pt", "Si", "Si", "Si", "Si", "Si", "Si", "Pt", "Pt", "Pt", "Pt", "Pt", "Pt", "Pt", "Pt", "Pt", "Pt", "V", "V", "V", "V", "V", "V", "V", "V", "V", "V", "Pt", "Pt", "Pt", "Pt", "Pt", "Pt", "Pt", "Pt", "Pt", "Pt", "V", "V", "V", "V", "V", "V", "V", "V", "V", "V", "Pt", "Pt", "Pt", "Pt", "Pt", "Pt", "Pt", "Pt", "Pt", "Pt"], "cartesian_positions_angstrom": [[-0.201, -3.333, -14.258], [-4.244, -3.251, -14.243], [-2.163, -5.429, -14.146], [-2.209, -1.142, -14.131], [-5.961, -1.262, -14.116], [1.643, -9.233, -14.115], [-0.239, -7.326, -14.142], [-6.028, -5.293, -14.12], [-2.148, -9.297, -14.1], [-4.094, -7.304, -14.127], [-2.173, -3.274, -12.628], [-0.252, -1.278, -12.326], [-6.038, -3.277, -12.299], [-0.245, -5.291, -12.277], [-4.091, -5.244, -12.273], [-4.084, -1.377, -12.218], [-4.07, -9.236, -12.056], [-6.001, -7.278, -12.194], [-0.242, -9.24, -11.97], [-2.162, -7.281, -12.165], [-0.5, -3.369, -10.895], [1.724, -9.567, -10.609], [-4.361, -3.268, -10.579], [-4.071, -7.037, -10.663], [-0.203, -7.063, -10.657], [-2.151, -9.668, -10.596], [-2.381, -4.478, -10.099], [-6.906, -1.849, -9.752], [-5.56, -3.351, -8.381], [-7.749, 0.047, -8.258], [-3.927, -6.741, -8.318], [-0.055, -6.71, -8.317], [-2.001, -9.948, -8.255], [-1.972, -3.38, -8.097], [-0.006, -2.279, -7.516], [-1.99, -5.629, -7.495], [-5.809, -5.56, -7.536], [-0.067, -8.881, -7.444], [-3.832, -2.168, -7.411], [-3.914, -8.893, -7.419], [0.0, -2.221, -5.104], [0.0, -8.883, -5.104], [-3.846, -2.221, -5.104], [-3.846, -8.883, -5.104], [-5.77, -5.552, -5.104], [-1.923, -5.552, -5.104], [-5.77, -1.11, -4.318], [-5.77, -7.773, -4.318], [-1.923, -1.11, -4.318], [-1.923, -7.773, -4.318], [-3.846, -4.442, -4.318], [0.0, -4.442, -4.318], [-5.77, -1.11, -1.963], [-5.77, -7.773, -1.963], [-1.923, -1.11, -1.963], [-1.923, -7.773, -1.963], [-3.846, -4.442, -1.963], [0.0, -4.442, -1.963], [-3.846, 0.0, -1.178], [-3.846, -6.662, -1.178], [0.0, 0.0, -1.178], [0.0, -6.662, -1.178], [-1.923, -3.331, -1.178], [-5.77, -3.331, -1.178], [-3.846, 0.0, 1.178], [-3.846, -6.662, 1.178], [0.0, 0.0, 1.178], [0.0, -6.662, 1.178], [-1.923, -3.331, 1.178], [-5.77, -3.331, 1.178], [0.0, -8.883, 1.963], [-1.923, -5.552, 1.963], [-3.846, -8.883, 1.963], [-5.77, -5.552, 1.963], [0.0, -2.221, 1.963], [-3.846, -2.221, 1.963], [0.0, -8.883, 4.318], [-1.923, -5.552, 4.318], [-3.846, -8.883, 4.318], [-5.77, -5.552, 4.318], [0.0, -2.221, 4.318], [-3.846, -2.221, 4.318], [-5.77, -7.773, 5.104], [0.0, -4.442, 5.104], [-1.923, -7.773, 5.104], [-3.846, -4.442, 5.104], [-5.77, -1.11, 5.104], [-1.923, -1.11, 5.104], [-1.944, -1.158, 7.409], [0.067, -4.424, 7.419], [-3.784, -4.438, 7.444], [-5.733, -7.754, 7.534], [-1.856, -7.692, 7.497], [-5.777, -1.046, 7.518], [-1.884, -9.943, 8.094], [-1.847, -3.371, 8.252], [-3.793, -6.61, 8.319], [0.08, -6.574, 8.321], [-5.717, -3.367, 8.262], [1.714, -9.965, 8.364], [-6.582, -1.465, 9.766], [-1.452, -8.849, 10.094], [-1.692, -3.651, 10.592], [0.23, -6.28, 10.666], [-3.641, -6.258, 10.66], [0.53, -10.06, 10.577], [-5.566, -3.748, 10.608], [-3.336, -9.954, 10.888], [-1.681, -6.046, 12.173], [-5.532, -6.047, 12.204], [-3.6, -4.085, 11.967], [0.228, -4.091, 12.049], [-1.679, -1.955, 12.217], [-3.597, -8.035, 12.273], [0.251, -8.08, 12.266], [-5.514, -2.053, 12.326], [-5.495, -10.048, 12.307], [-1.669, -10.052, 12.62], [0.247, -6.023, 14.126], [-1.696, -4.032, 14.099], [-3.599, -5.998, 14.143], [-5.506, -8.034, 14.119], [-5.484, -4.086, 14.114], [-3.553, -2.181, 14.132], [0.198, -2.069, 14.117], [-1.677, -7.903, 14.146], [0.395, -10.078, 14.242], [-3.63, -9.983, 14.259], [-5.515, -6.031, 16.037], [-5.507, -2.045, 16.026], [0.257, -4.041, 16.001], [-1.662, -6.02, 16.033], [-3.587, -8.018, 16.065], [-5.506, -10.03, 16.118], [-1.659, -2.056, 16.065], [-3.589, -4.051, 16.04], [0.263, -8.018, 16.048], [-1.657, -10.022, 16.075], [0.251, -6.023, 17.952], [0.309, -2.091, 17.955], [-1.62, -4.065, 17.947], [-3.568, -6.046, 17.957], [-5.526, -8.013, 17.942], [0.226, -9.998, 17.954], [-3.63, -1.983, 17.946], [-5.551, -3.998, 17.941], [-1.646, -8.042, 17.949], [-3.543, -10.068, 17.96], [-5.505, -6.046, 19.835], [-5.508, -2.026, 19.871], [0.259, -4.042, 19.84], [-1.661, -6.046, 19.848], [-3.576, -8.033, 19.862], [-5.502, -10.014, 19.857], [-1.662, -2.015, 19.834], [-3.585, -4.034, 19.78], [0.265, -8.045, 19.868], [-1.655, -10.024, 19.897]]}}], "notes_on_the_results": {"notes": ["the chemical potentials given are in the middle of the range that the two crystals allow; the search could add or remove atoms at those, as if from a reservoir, and the interface energy includes what that gained; had the two crystals been their only source, with pure elements left over, the same cells would give about 1.1 J/m², or less if those elements reacted in turn"]}, "run_times": ["structure search with the learned potential PET-MAD, 6 runs (158 to 226 atoms): 845 to 1,504 s each on 16 vCPUs (AMD EPYC).", "r²SCAN relaxation in our DFT code, 2 runs (158 to 226 atoms): 165 to 719 s each on 16 vCPUs (AMD EPYC).", "r²SCAN single point in our DFT code (226 atoms): 981 s on 60 vCPUs (AMD EPYC).", "r²SCAN single point in our DFT code (158 atoms): 164 s on 16 vCPUs (AMD EPYC)."]}